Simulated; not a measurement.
{"property": "core-level binding energies and their shifts (XPS)", "surface": "bare Ge(100), with buckled dimers (p(2×2))", "species": "MeSH (methanethiol), adsorbed whole. Its S is bonded to 1 Ge of the surface.", "structure_from": "r²SCAN+rVV10 in our DFT code relaxed it, after a search with a learned potential. It's the lowest structure found in which the adsorbate stays whole, and its reactions, which may lead lower, weren't searched for. In that functional it lies at -1.11 eV from the clean slab and the free adsorbate.", "series": ["Core levels after adsorption of H2S and the thiols, RSH, on bare Ge(100), with buckled dimers (p(2×2)), changing the group R"], "slab": "The slab was cut from the bulk crystal, with 7 atomic layers and an H-capped back. The lowest 2 layers and their H are held. Here its cell has 56 Ge, 20 H, C and S in all, on 1.28 nm², which makes 0.78 of the added species per nm². The p(2×2) buckling stands in for the real face's closely related c(4×2).", "definition": "A binding energy is the energy that takes one electron out of that atom's core shell, with the other electrons relaxed and the nuclei held, as in the main line of an X-ray photoelectron spectrum (XPS). It counts from the clean face's vacuum level, with the substrate's own lines held where they are on the clean face, as spectra are aligned in practice. A measured spectrum counts from the sample's Fermi level, and so lies several eV lower, so it's the distances between the lines here, the substrate's included, that compare with one. A shift is this line less the other, so that a positive one is a higher binding energy. Its initial-state part is the change in the depth of the shell's Kohn–Sham level without a hole, and its final-state part is the rest, which is negative where the hole is better screened. Satellites, multiplets and vibrations are left out.", "method": "Plane-wave PAW DFT in VASP 6.6.1, in r²SCAN, HSE06 and PBEsol, all on that one structure, with a cutoff of 450 eV, real-space projectors, Gaussian smearing of 0.05 eV, a shifted 2×2 mesh, and the Coulomb kernel cut off across the vacuum. The PAW files are Ge_d, H, C and S_GW. Each energy is the difference of two self-consistent total energies, with and without the hole (ΔSCF). The hole is spherical and has no spin, and the rest of the core is frozen. The runs have no spin. The electron leaves the slab. Our own classical correction turns the thin slab, with a hole in every cell, into a thick solid with one hole. It treats the hole as a charge in a layered dielectric (after Komsa and Pasquarello, Phys. Rev. Lett. 110, 095505, 2013), whose permittivity is the slab's own answer to a field in r²SCAN. With a hole the bands' fillings are held, with few or no empty bands, so VASP's warnings of too few bands and of their order are expected. The energy is minimised until a step gains under 3 meV, or for at most 16 steps (twice, if those still gain over 30), in PBEsol from the ground state's orbitals, and then in each other functional from the last one's. That aims at the state which grows out of the ground state, though where the hole pulls an empty level down, electrons can drift into it. Ge's 3d shell is in the valence, so a hole in its 3p shell stands in for one in 3d. HSE06 took one point of that mesh, plus r²SCAN's change from there to the whole mesh. Charges are Bader's, from critic2, and count the hole's own. They're only a rough guide to a shift, since a hole makes its atom's basin swell, and the border between two atoms of one element moves easily. So a species' gain of Bader electrons overstates what the hole draws from the slab, most of all where its atom is bonded to the surface. A bond here is a distance within about 0.4 Å of the sum of two covalent radii.", "scale": "The calculation gives only differences, so each functional is made to match one measured line of each element, which no shift depends on: S 2p3/2 at 170.2 eV in H2S gas (as given by Jolly, 1980); C 1s at 290.84 eV in CH4 gas (as given by Wang and Chong, 2025); Ge 3d5/2 at 36.85 eV in GeH4 gas (our estimate from the unresolved doublet's 36.9 eV in Perry and Jolly, 1973, on a later calibration).", "known_errors": "Our lab check was on bare and ended faces of Si, Ge, diamond and SiC, small organic molecules on Si and Ge, and bare III–V faces. r²SCAN missed 31 measured shifts between two lines of one element in one sample by 0.12 eV on average, or 25% of their mean size (HSE06 by 0.12 eV and PBEsol by 0.14 eV), and by 0.6 at most, and had the right sign in 24 of the 25 of 0.2 eV or more. It missed 6 distances between lines of unlike elements by 0.17 eV on average, or 0.06% (HSE06 by 0.16 eV and PBEsol by 0.24 eV), and by 0.3 at most. In a change of those from one species or surface to another it missed by 0.23 eV, or 25% of the changes' mean size. That met our own marks. It had no case like this one, with such a species on this sort of substrate, so these values' errors may be larger. On the molecules by which we chose the PAW files, r²SCAN's shifts differed on average from those of all-electron PySCF, whose whole core relaxes, by 0.29 eV for S (6%; 6 molecules; 0.05 eV in the final-state part alone), 0.05 eV for C (1%; 10 molecules; 0.03 eV in the final-state part alone) and 0.04 eV for Ge (1%; 5 molecules; 0.10 eV in the final-state part alone). In tests on a few insulators and semiconductors, a line moved by 0.03 eV on average and 0.16 at most with the holes twice as far apart, at the same coverage (21 holes, in PBEsol); by 0.03 eV on average and 0.10 at most with a thicker slab (9 holes, in PBEsol); by 0.01 eV on average and 0.08 at most with a finer k-mesh (15 holes, in PBEsol); by 0.03 eV on average and 0.13 at most with a cutoff of 600 eV and exact projectors (9 holes, in r²SCAN). No shift of a surface species from a free molecule was checked against measurements, and such a one also has the error of the face's vacuum level. The lines are for this coverage, and include the field of the species in the other cells. In three PBEsol tests outside metals, a quarter of the coverage moved a line by 0.14 to 0.37 eV, or 14 to 27% of the species' change to the vacuum level. A line also depends on its structure: bonds 0.02 Å shorter moved one molecule's Hf 4f by 0.22 eV.", "substrate": {"about": "Its own lines are of a hole on one atom near the clean slab's middle, which is only 4 Å under its outermost atoms, moved by their initial-state shifts to the mean of that element's atoms there.", "binding_energy_eV": {"Ge 3d5/2": {"r²SCAN": 33.8, "HSE06": 33.82, "PBEsol": 33.82}}, "standard_deviation_of_those_atoms'_levels_in_r²SCAN_eV": {"Ge": 0.07}, "electronic_permittivity_in_the_slab's_middle_in_r²SCAN": 15.9, "change_of_the_vacuum_level_from_the_clean_face's_in_r²SCAN_eV": -0.53}, "lines": [{"line": "S 2p3/2", "atom": "S1", "which_is": "S in MeSH, bonded to H and C, and to Ge of the surface", "atoms_like_it_with_itself": 1, "bond_lengths_ang": {"H": [1.36], "C": [1.81], "surface Ge": [2.45]}, "height_over_the_clean_face's_outermost_heavy_atom_ang": 1.7, "doubt": "Its energy was slow to settle, probably as electrons drifted into a level that the hole pulls down. So every functional's value may include some or all of that transfer, and a measured line may be split, or lie higher. ", "binding_energy_eV": {"r²SCAN": 169.05, "HSE06": 169.08, "PBEsol": 168.92}, "shifts": [{"from": "free MeSH's S bonded to H and C", "eV": {"r²SCAN": -0.41, "HSE06": -0.39, "PBEsol": -0.59}, "initial-state_part_in_r²SCAN_eV": 2.51, "final-state_part_in_r²SCAN_eV": -2.92}], "in_r²SCAN": {"bader_charge_without_and_with_the_hole_e": [0.0, -0.09], "species'_gain_of_bader_electrons_with_the_hole": 0.47, "correction_for_the_hole's_images_already_included_eV": 2.36}}, {"line": "C 1s", "atom": "C2", "which_is": "C in MeSH, bonded to 3 H and S", "atoms_like_it_with_itself": 1, "bond_lengths_ang": {"H": [1.09, 1.09, 1.09], "S": [1.81]}, "height_over_the_clean_face's_outermost_heavy_atom_ang": 1.5, "doubt": "Its energy was slow to settle, probably as electrons drifted into a level that the hole pulls down. So every functional's value may include some or all of that transfer, and a measured line may be split, or lie higher. ", "binding_energy_eV": {"r²SCAN": 290.53, "HSE06": 290.56, "PBEsol": 290.39}, "shifts": [{"from": "free MeSH's C bonded to 3 H and S", "eV": {"r²SCAN": -1.07, "HSE06": -1.04, "PBEsol": -1.22}, "initial-state_part_in_r²SCAN_eV": 1.28, "final-state_part_in_r²SCAN_eV": -2.35}], "in_r²SCAN": {"bader_charge_without_and_with_the_hole_e": [-0.16, -1.1], "species'_gain_of_bader_electrons_with_the_hole": 0.34, "correction_for_the_hole's_images_already_included_eV": 2.42}}, {"line": "Ge 3d5/2", "atom": "Ge3", "which_is": "surface Ge bonded to 3 Ge, and to S of the species", "atoms_like_it_with_itself": 1, "bond_lengths_ang": {"Ge": [2.47, 2.48, 2.56], "species S": [2.45]}, "height_over_the_clean_face's_outermost_heavy_atom_ang": -0.7, "binding_energy_eV": {"r²SCAN": 34.11, "HSE06": 34.19, "PBEsol": 34.1}, "shifts": [{"from": "the substrate's own line", "eV": {"r²SCAN": 0.31, "HSE06": 0.36, "PBEsol": 0.28}, "initial-state_part_in_r²SCAN_eV": 0.22, "final-state_part_in_r²SCAN_eV": 0.09}], "in_r²SCAN": {"bader_charge_without_and_with_the_hole_e": [0.14, -0.08], "correction_for_the_hole's_images_already_included_eV": 2.19}}], "agreement_of_the_functionals": {"shifts_whose_sign_they_agree_on": 3, "shifts_whose_sign_they_disagree_on": 0, "their_mean_span": "0.15 eV, or 25% of the shifts' mean size"}, "clean_face's_top_atoms'_binding_energies_in_r²SCAN_eV": ["Ge bonded to 3 Ge, 0.0 Å deep: 33.29", "Ge bonded to 4 Ge, 1.6 Å deep: 33.65", "Ge bonded to 3 Ge, 0.8 Å deep: 33.86"], "structure": {"about": "In Å, with z along the outward normal. The atoms with lines are numbered, and the rest of the species and the slab's nearest atoms follow.", "cell_ang": [[11.313, 0.0, 0.0], [0.0, 11.313, 0.0], [0.0, 0.0, 23.0]], "atoms": ["S1 0.00 0.00 0.00", "C2 -1.12 1.42 -0.17", "Ge3 0.38 -0.70 -2.32", "H -2.09 1.00 -0.43", "H -1.18 1.96 0.77", "H -0.77 2.06 -0.98", "H 1.16 0.70 0.03", "Ge 1.28 1.36 -3.34", "Ge -1.72 -1.62 -3.26", "Ge 2.13 -2.46 -1.67", "Ge 2.95 2.31 -1.70", "Ge -3.62 3.29 -1.69", "Ge -1.87 4.18 -3.28", "Ge -0.31 -2.86 -4.86", "Ge 2.54 -0.03 -4.90"]}, "run_times": ["the ground state of a slab in VASP, in PBEsol and then r²SCAN, with its answer to a field (78 atoms): 1,433 s on 16 vCPUs (AMD EPYC).", "the ground state of a slab in VASP, in PBEsol and then r²SCAN and then HSE06 (78 atoms): 2,430 s on 16 vCPUs (AMD EPYC).", "a core hole of a slab in VASP, in PBEsol and then r²SCAN, 3 runs (78 atoms): 485 to 632 s each on 16 vCPUs (AMD EPYC).", "a core hole of a slab in VASP, in PBEsol and then r²SCAN and then HSE06, 3 runs (78 atoms): 1,267 to 1,729 s each on 16 vCPUs (AMD EPYC)."]}